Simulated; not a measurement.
{"fragment": "BF", "formula": "BF", "face": "Rh(100)", "about": "Part of a network of reactions for the thermal atomic layer deposition of Rh on itself. The slab was cut from the crystal at rev-vdW-DF2's lattice (a = 3.811 Å), and is 7.6 Å thick, with its lowest 60% of atoms held. In rev-vdW-DF2 its surface energy is 14% above that of the lowest face that was tried, (111). In rev-vdW-DF2's tests of this slab with Cl, CO and an adatom, a finer k-mesh than the energies' moved an energy of adsorption by up to 0.01 eV (0.6%), a wider cell (where the site was the same) by 0.007 eV (0.4%), and more held layers by 0.02 eV (1.1%), where the percentages are of those energies' mean size.", "method": "Plane-wave PAW DFT. rev-vdW-DF2 made the structures and vibrations, from starts that learned potentials proposed, and r²SCAN+rVV10, optB88-vdW and RPBE are single points on those structures. optB88-vdW is close kin to rev-vdW-DF2, so their agreement shows little, and RPBE has no dispersion, so it binds large fragments too weakly. A star marks what is adsorbed. Each fragment is alone in its cell on a clean face, where a film that grows is crowded and rough. Energies are electronic, with no zero-point energy unless they say so. The slab is Rh80, with its lowest 48 atoms held, in a cell of 1.16 nm² by 25 Å, with a dipole correction. Its k-mesh is 2×2 shifted for structures and 3×3 for energies, which are extrapolated from a Gaussian smearing of 0.2 eV. Each energy had a search for lower electronic states. rev-vdW-DF2's also tested for a magnet, and the other methods have spin only where it found one. Free molecules and solids were relaxed in rev-vdW-DF2 too, in cells and meshes of their own, and each method has one cutoff for them and the slab. Atoms count as bonded within 1.22 times the sum of their covalent radii plus 0.1 Å, and hollows of different stacking aren't told apart. Wavenumbers are with the slab held still, so by the reduced mass the stretch of a bond to one of its atoms is too low, by up to about half where that atom is much the lighter.", "search": "The learned potential PET-MAD relaxed 40 starts, which were made by docking it at random sites. It then tried 16 changes to the lowest. Another learned potential relaxed 48 more starts. DFT relaxed 3 of the proposed structures.", "known_errors": ["Against 9 binding energies of H, O and small molecules on Ru, Rh and Ir, derived from measurements, the mean absolute error was 0.33 eV (29% of the mean size) in rev-vdW-DF2, 0.49 (43%) in r²SCAN+rVV10, 0.33 (29%) in optB88-vdW and 0.29 (25%) in RPBE. In rev-vdW-DF2, all of them were too strong. RPBE's error is mostly that of NH₃ and two alkanes, which it binds too weakly or not at all. In rev-vdW-DF2, 7 differences between them of over 0.2 eV (0.61 on average) were 25% off, and 100% had the right sign. So rev-vdW-DF2 missed our pass mark (0.2 eV and 25%, with differences under 50% off and 85% right in sign). Trends between faces are barely tested. No measured case had a halogen, a precursor or a large ligand, or was on Mo or a compound.", "A random 75 early fragments were searched again, about three times as hard and from another seed. In rev-vdW-DF2 that found a state over 0.1 eV lower (3% of a mean formation energy) in 6 of them, by at most 0.8 eV. The larger ones among them had had about 50 to 65 starts on PET-MAD, where later ones have 112."], "formation_energy_eV": {"reaction": "BH3(g) + HF(g) → BF* + 2 H2(g)", "rev-vdW-DF2": -3.41, "r²SCAN+rVV10": -3.62, "optB88-vdW": -3.3, "RPBE": -2.93, "range": "0.69 eV, 21% of their mean size (0.32 eV without RPBE)", "signs": "agree"}, "in_rev-vdW-DF2": {"bonded": "B to 4 Rh", "bonds_to_the_slab_Å": {"B1–Rh(s)": [2.21, 2.21, 2.21, 2.21]}, "own_bonds_Å": {"B1–F2": 1.34}, "bader_charge_e": 0.06, "bader_charges_e": {"B1": 0.89, "F2": -0.83}, "work_function_eV": {"clean": 5.37, "with_it": 5.6}, "d_band_centre_of_the_bonded_atoms_when_clean_eV": -1.69, "largest_move_of_a_slab_atom_Å": 0.04, "wavenumbers_cm-1": "138 140 276 333 333 1167", "structure_Å": "B1 0.00 0.00 1.19; F2 0.00 0.00 2.53; Rh(s) 1.33 -1.34 0.04; Rh(s) 1.33 1.33 0.04; Rh(s) -1.33 -1.34 0.04; Rh(s) -1.33 1.33 0.04"}, "run_times": ["a search for a fragment's poses with the learned potential PET-MAD (82 atoms): 143 s on 16 vCPUs (AMD EPYC).", "relaxations with a learned potential, and not DFT (82 atoms): 4 s on one shared H100.", "rev-vdW-DF2 relaxation of a slab, 4 runs (80 to 82 atoms): 67 to 249 s each on 16 vCPUs (AMD EPYC, Intel Xeon).", "rev-vdW-DF2 single point on a slab, with a search for lower electronic states, 3 runs (80 to 82 atoms): 36 to 509 s each on 16 vCPUs (AMD EPYC).", "r²SCAN+rVV10 single point on a slab, with a search for lower electronic states, 2 runs (80 to 82 atoms): 157 to 495 s each on 16 vCPUs (AMD EPYC, Intel Xeon).", "optB88-vdW single point on a slab, with a search for lower electronic states, 2 runs (80 to 82 atoms): 129 to 131 s each on 16 vCPUs (Intel Xeon).", "RPBE single point on a slab, with a search for lower electronic states, 2 runs (80 to 82 atoms): 80 to 153 s each on 16 vCPUs (AMD EPYC, Intel Xeon).", "rev-vdW-DF2 force constants of an adsorbate by finite differences in the DFT code (82 atoms): 279 s on 16 vCPUs (AMD EPYC)."]}